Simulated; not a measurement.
{"material": "amorphous Ti₀.₈Y₀.₂O₁.₉ on monolayer MoS₂", "family": "amorphous insulators on monolayer channels", "design": {"channel": "MoS2", "host": "Ti", "guest": "Y", "share": 0.2, "nitrogen": 0}, "what": "one periodic stack of amorphous Ti₀.₈Y₀.₂O₁.₉ and monolayer MoS₂, with two interfaces", "formula": "Mo12Ti32Y8H8O80S24", "method": "A stack is periodic, with one perfect trigonal prismatic sheet of 12 formula units between the two faces of a film of the insulator. The film was melted and quenched alone by the learned potential PET-MAD, with every mass set to 25 u, and four hydrogens on each face, which extra anions balance (two H₂O in an oxide). Restraints kept it within 21 Å, the anions apart, and each hydrogen on an anion near its face. That potential, with D3's dispersion, laid the sheet on the film and set the stack's height. Then r²SCAN+rVV10 relaxed its atoms for up to about eight steps at Γ, and r²SCAN at one other k-point lined up the sheet and the film's middle by the potentials at their atoms. The insulator's edges are medians over 6 cells of the glass alone, which PET-MAD quenched and r²SCAN relaxed. They are from PBE0 with 1/ε∞ of exact exchange, in one snapshot of PET-MAD's zero-point and 300 K vibrations. The sheet is cut from the 2H crystal, as r²SCAN+rVV10 relaxes that. Its edges are the free sheet's in HSE06, each moved as spin–orbit coupling moves r²SCAN's. The code is our DFT code, but for the crystal, the spin–orbit shifts and the glass's ε∞, which are VASP's.", "check_against_measurements": {"summary": "This method failed its check, against 20 barriers for holes by photoemission on MoS₂ and WS₂ of one or more layers. A change of insulator was 1.31 eV off (root mean square), where 0.5 was allowed and predicting no change gives 1.28. The values were 1.0 eV off, and the worst, one each of TiO₂ and ZnO, 2.5 eV. Three changes of channel on silica were 0.95 eV off, against 0.57. Six conduction edges by internal photoemission were from 0.4 eV too low to 1.4 eV too high. These figures are from before hydrogen was tethered to the anions in the melt. The channel's gap, which the barrier for electrons subtracts, is unchecked, as are the density, the permittivity and the bonds.", "properties": {}}, "caveats": ["The barriers rest on the dipoles of the film's faces, which the potential and the assumed amount of hydrogen set, and the standard errors leave that out. The potential feels no long-range field, and nothing keeps a film unpolarised. So a stack's barriers are for the film's middle, between faces whose own can differ by 2 eV. An insulator that is grown on a sheet may meet it quite differently, and its screening of the sheet's gap isn't included.", "A stack has a gap if r²SCAN gives it over 0.3 eV at its one k-point. The others are averaged in, and the mean is unsound if they are the majority.", "By our own rule, a cell is partly crystallised if its cations' strongest Bragg peak is over half a perfect crystal's. Glassy ones have 0.15 to 0.4 of it, and some lie between.", "The hybrid's gaps of these glasses can miss those of real films by about 2 eV either way. Silica's is 9.9 eV against a measured 8.9 (Afanas'ev and Stesmans, 2000).", "The quick quench leaves defects in some films, such as molecules of water, or silicon with under four anions."], "against_photoemission": "This very pair wasn't compared. In the check's TiO₂ on monolayer MoS₂, the barrier for holes is within 0.1 eV of one group's measured value. In the check's TiO₂ on multilayer MoS₂, the barrier for holes is 2.49 eV above one group's measured value. Those two groups' measurements conflict by about 2.5 eV, once the calculated change with thickness is allowed for. This design may miss by another amount.", "this_stack": {"electron_barrier_ev": 1.436, "hole_barrier_ev": 1.405, "r2scan_gap_at_one_k_point_ev": 2.134}, "mean_of_all_stacks": {"electron_barrier_ev": 1.047, "hole_barrier_ev": 1.788, "percent_with_a_gap": 100.0}, "partly_crystallised": false, "strongest_bragg_peak_of_the_cations": 0.271, "closest_pair_across_without_hydrogen": {"atoms": "S–O", "angstrom": 3.03}, "hydrogens_on_no_anion": 0, "oxygens_with_two_or_more_hydrogens": 1, "quench_ps": 15.0, "structure_from_learned_potential": {"lattice_angstrom": [[11.0, 0.0, 0.0], [-5.5, 9.526, 0.0], [0.0, 0.0, 26.019]], "sites_fractional": [["Mo", 0.1623, 0.656, 0.0578], ["S", 0.8293, 0.3239, 0.9975], ["S", 0.8289, 0.324, 0.1169], ["Mo", 0.3293, 0.9903, 0.0578], ["S", 0.9968, 0.657, 0.9977], ["S", 0.9954, 0.6566, 0.1172], ["Mo", 0.163, 0.1576, 0.0577], ["S", 0.8304, 0.8238, 0.9974], ["S", 0.8305, 0.8239, 0.1156], ["Mo", 0.3285, 0.4886, 0.0572], ["S", 0.9969, 0.1579, 0.9975], ["S", 0.9955, 0.1574, 0.117], ["Mo", 0.4962, 0.8232, 0.0577], ["S", 0.1622, 0.4899, 0.9978], ["S", 0.1622, 0.4892, 0.1172], ["Mo", 0.4955, 0.3234, 0.0572], ["S", 0.1627, 0.9915, 0.9983], ["S", 0.1626, 0.9909, 0.1175], ["Mo", 0.6622, 0.6556, 0.0567], ["S", 0.3288, 0.3228, 0.9975], ["S", 0.3297, 0.3239, 0.1171], ["Mo", 0.8297, 0.9914, 0.0568], ["S", 0.4952, 0.6564, 0.9975], ["S", 0.4952, 0.6551, 0.1165], ["Mo", 0.6626, 0.1577, 0.0571], ["S", 0.3297, 0.8222, 0.9987], ["S", 0.3296, 0.8234, 0.1176], ["Mo", 0.8291, 0.49, 0.0572], ["S", 0.4954, 0.1566, 0.9976], ["S", 0.4966, 0.1581, 0.1171], ["Mo", 0.9976, 0.8238, 0.0573], ["S", 0.6626, 0.4894, 0.9973], ["S", 0.6625, 0.4902, 0.1168], ["Mo", 0.9954, 0.3235, 0.0573], ["S", 0.6619, 0.9902, 0.9976], ["S", 0.663, 0.992, 0.1167], ["O", 0.0769, 0.0227, 0.4217], ["Ti", 0.0043, 0.7518, 0.7506], ["O", 0.7516, 0.3827, 0.5497], ["O", 0.8314, 0.4056, 0.6462], ["O", 0.3168, 0.0662, 0.3645], ["O", 0.3175, 0.6751, 0.7729], ["O", 0.054, 0.883, 0.5427], ["O", 0.6439, 0.4516, 0.6818], ["O", 0.0804, 0.2697, 0.3904], ["O", 0.2798, 0.6741, 0.6592], ["Ti", 0.9411, 0.6923, 0.5577], ["O", 0.5787, 0.1959, 0.6271], ["Ti", 0.3688, 0.9771, 0.7128], ["O", 0.7541, 0.6211, 0.5807], ["Ti", 0.6753, 0.8342, 0.4685], ["O", 0.1131, 0.8104, 0.3477], ["O", 0.6221, 0.6834, 0.664], ["O", 0.9512, 0.8653, 0.2476], ["O", 0.0624, 0.7425, 0.619], ["Ti", 0.6581, 0.3761, 0.6142], ["O", 0.2658, 0.9942, 0.2651], ["O", 0.8407, 0.4977, 0.4062], ["O", 0.863, 0.908, 0.6136], ["Y", 0.4933, 0.998, 0.5769], ["Y", 0.9647, 0.103, 0.5684], ["O", 0.126, 0.1984, 0.5002], ["O", 0.5792, 0.726, 0.7529], ["Y", 0.329, 0.7183, 0.4795], ["Ti", 0.8302, 0.3828, 0.3501], ["O", 0.5391, 0.9713, 0.7061], ["Ti", 0.1879, 0.6488, 0.5929], ["O", 0.0716, 0.4428, 0.6203], ["O", 0.6053, 0.7055, 0.5365], ["O", 0.4916, 0.6633, 0.859], ["O", 0.7939, 0.1907, 0.3509], ["O", 0.2109, 0.8695, 0.4483], ["O", 0.1844, 0.4814, 0.4561], ["O", 0.1895, 0.8128, 0.7249], ["O", 0.3037, 0.11, 0.5674], ["O", 0.1328, 0.0571, 0.6394], ["O", 0.6825, 0.8933, 0.3078], ["O", 0.9477, 0.8392, 0.7075], ["Ti", 0.583, 0.07, 0.4588], ["O", 0.3349, 0.2827, 0.4201], ["Y", 0.259, 0.0943, 0.4816], ["O", 0.7785, 0.9741, 0.7053], ["O", 0.2808, 0.1298, 0.8313], ["Y", 0.9559, 0.7669, 0.4156], ["O", 0.823, 0.9923, 0.5068], ["Ti", 0.6189, 0.4445, 0.3109], ["O", 0.2735, 0.9211, 0.9012], ["O", 0.6088, 0.2822, 0.3534], ["Ti", 0.9742, 0.0135, 0.692], ["O", 0.6186, 0.4556, 0.4765], ["O", 0.2618, 0.417, 0.8116], ["O", 0.7105, 0.9835, 0.4181], ["O", 0.6767, 0.8132, 0.2154], ["Ti", 0.6004, 0.8432, 0.6953], ["Ti", 0.4233, 0.5978, 0.7964], ["O", 0.4941, 0.6725, 0.4435], ["O", 0.7589, 0.2914, 0.7397], ["O", 0.4869, 0.4725, 0.7657], ["Ti", 0.2755, 0.8739, 0.3852], ["O", 0.797, 0.4648, 0.2978], ["O", 0.899, 0.6272, 0.4888], ["Ti", 0.5614, 0.5168, 0.5319], ["Ti", 0.1757, 0.4929, 0.3837], ["O", 0.1991, 0.3077, 0.5887], ["Ti", 0.7855, 0.7914, 0.2853], ["O", 0.3809, 0.9475, 0.7939], ["Ti", 0.6336, 0.5861, 0.7247], ["O", 0.1392, 0.4371, 0.7209], ["Ti", 0.2446, 0.9599, 0.836], ["O", 0.8001, 0.1752, 0.5914], ["O", 0.4756, 0.113, 0.4958], ["O", 0.6664, 0.6105, 0.2741], ["O", 0.1115, 0.096, 0.315], ["O", 0.4865, 0.9813, 0.3994], ["O", 0.0724, 0.1115, 0.743], ["O", 0.5973, 0.8766, 0.6203], ["O", 0.2872, 0.8169, 0.5559], ["O", 0.4729, 0.2976, 0.2789], ["Ti", 0.1393, 0.353, 0.662], ["O", 0.0641, 0.8315, 0.8122], ["Ti", 0.6919, 0.7738, 0.6016], ["O", 0.9792, 0.1849, 0.6591], ["Ti", 0.448, 0.4897, 0.4129], ["Ti", 0.191, 0.6287, 0.72], ["Y", 0.9147, 0.1638, 0.4483], ["O", 0.7769, 0.7714, 0.4441], ["O", 0.9915, 0.3131, 0.5247], ["O", 0.3328, 0.9581, 0.641], ["Ti", 0.8075, 0.4531, 0.7149], ["O", 0.2669, 0.5725, 0.5494], ["Ti", 0.6487, 0.0192, 0.3507], ["O", 0.585, 0.515, 0.3719], ["Ti", 0.4558, 0.1459, 0.3166], ["Ti", 0.9085, 0.3654, 0.5754], ["O", 0.5314, 0.0317, 0.3029], ["Ti", 0.0848, 0.9278, 0.2981], ["Ti", 0.1991, 0.3903, 0.5145], ["O", 0.8864, 0.8172, 0.3411], ["O", 0.3306, 0.4886, 0.3627], ["O", 0.2963, 0.3231, 0.6773], ["O", 0.2635, 0.6954, 0.3932], ["Ti", 0.7742, 0.4391, 0.4719], ["Y", 0.7519, 0.1603, 0.6749], ["O", 0.4957, 0.3889, 0.5892], ["O", 0.0183, 0.5683, 0.5538], ["O", 0.0232, 0.4584, 0.347], ["Ti", 0.1716, 0.1717, 0.3801], ["O", 0.7558, 0.2479, 0.4587], ["O", 0.3789, 0.1345, 0.7243], ["O", 0.5401, 0.9158, 0.5012], ["Y", 0.2926, 0.2522, 0.7633], ["O", 0.7917, 0.6029, 0.7557], ["O", 0.3891, 0.4404, 0.504], ["O", 0.997, 0.5736, 0.7338], ["Ti", 0.1746, 0.9336, 0.6044], ["Ti", 0.3085, 0.2462, 0.6147], ["H", 0.6152, 0.7167, 0.205], ["H", 0.7404, 0.8562, 0.1867], ["H", 0.2752, 0.0156, 0.2289], ["H", 0.6279, 0.886, 0.2775], ["H", 0.3776, 0.8574, 0.7968], ["H", 0.1714, 0.4091, 0.8062], ["H", 0.336, 0.9975, 0.9232], ["H", 0.4494, 0.6204, 0.8914]]}, "structure_after_r2scan": {"lattice_angstrom": [[11.0, 0.0, 0.0], [-5.5, 9.526, 0.0], [0.0, 0.0, 26.019]], "sites_fractional": [["Mo", 0.166, 0.6397, 0.0569], ["S", 0.8331, 0.3073, 0.9964], ["S", 0.8321, 0.3068, 0.1164], ["Mo", 0.3324, 0.973, 0.0568], ["S", 0.0002, 0.6403, 0.9965], ["S", 0.9993, 0.6398, 0.1168], ["Mo", 0.1657, 0.1402, 0.0571], ["S", 0.8333, 0.8067, 0.9963], ["S", 0.8338, 0.8067, 0.1152], ["Mo", 0.3319, 0.4726, 0.0567], ["S", 0.9999, 0.1406, 0.9965], ["S", 0.9983, 0.1398, 0.1168], ["Mo", 0.4995, 0.807, 0.0568], ["S", 0.1658, 0.4733, 0.9967], ["S", 0.1655, 0.4727, 0.1168], ["Mo", 0.499, 0.3069, 0.0566], ["S", 0.1656, 0.9742, 0.9973], ["S", 0.1662, 0.9731, 0.1171], ["Mo", 0.6658, 0.6394, 0.0561], ["S", 0.3318, 0.3062, 0.9967], ["S", 0.3328, 0.3067, 0.117], ["Mo", 0.8327, 0.974, 0.0561], ["S", 0.4984, 0.6396, 0.9966], ["S", 0.4992, 0.6393, 0.1163], ["Mo", 0.666, 0.1405, 0.0561], ["S", 0.3327, 0.8058, 0.9971], ["S", 0.3329, 0.8067, 0.117], ["Mo", 0.8327, 0.4737, 0.0565], ["S", 0.4985, 0.14, 0.9965], ["S", 0.4996, 0.1404, 0.1165], ["Mo", 0.0004, 0.8067, 0.0565], ["S", 0.6658, 0.473, 0.9963], ["S", 0.666, 0.4735, 0.1165], ["Mo", 0.999, 0.3066, 0.0566], ["S", 0.6655, 0.9733, 0.9962], ["S", 0.6663, 0.9752, 0.116], ["O", 0.0746, 0.0252, 0.4215], ["Ti", 0.0028, 0.7572, 0.7507], ["O", 0.7484, 0.3888, 0.5501], ["O", 0.8284, 0.4107, 0.6468], ["O", 0.3131, 0.0662, 0.3637], ["O", 0.3168, 0.6811, 0.7727], ["O", 0.0556, 0.8893, 0.5418], ["O", 0.6416, 0.4581, 0.6821], ["O", 0.079, 0.2743, 0.3916], ["O", 0.2763, 0.6758, 0.6591], ["Ti", 0.9405, 0.699, 0.5575], ["O", 0.5753, 0.2014, 0.6274], ["Ti", 0.3664, 0.9825, 0.7121], ["O", 0.7545, 0.6305, 0.5809], ["Ti", 0.6735, 0.8375, 0.4693], ["O", 0.1103, 0.8104, 0.348], ["O", 0.6226, 0.6901, 0.6644], ["O", 0.954, 0.8688, 0.249], ["O", 0.06, 0.7485, 0.6186], ["Ti", 0.655, 0.3814, 0.6147], ["O", 0.2687, 0.9992, 0.2665], ["O", 0.8368, 0.5012, 0.4064], ["O", 0.8627, 0.9156, 0.6138], ["Y", 0.4947, 0.0007, 0.5776], ["Y", 0.9594, 0.1101, 0.5684], ["O", 0.1204, 0.2005, 0.5006], ["O", 0.5784, 0.7324, 0.7527], ["Y", 0.3278, 0.7212, 0.4799], ["Ti", 0.8285, 0.3871, 0.3508], ["O", 0.538, 0.9785, 0.7043], ["Ti", 0.1862, 0.6524, 0.5927], ["O", 0.0664, 0.4461, 0.6201], ["O", 0.6006, 0.7101, 0.5371], ["O", 0.4936, 0.6746, 0.8588], ["O", 0.7948, 0.1951, 0.3549], ["O", 0.2053, 0.8701, 0.4481], ["O", 0.182, 0.4861, 0.4561], ["O", 0.1876, 0.8179, 0.7239], ["O", 0.299, 0.117, 0.5683], ["O", 0.132, 0.0636, 0.641], ["O", 0.689, 0.9039, 0.3068], ["O", 0.947, 0.8457, 0.7075], ["Ti", 0.5766, 0.0735, 0.4592], ["O", 0.3328, 0.2824, 0.4209], ["Y", 0.2508, 0.092, 0.4828], ["O", 0.7774, 0.981, 0.7055], ["O", 0.2806, 0.135, 0.8307], ["Y", 0.9562, 0.7711, 0.4167], ["O", 0.8186, 0.9982, 0.5069], ["Ti", 0.617, 0.4468, 0.3121], ["O", 0.2814, 0.9237, 0.899], ["O", 0.6066, 0.2843, 0.3538], ["Ti", 0.9739, 0.0209, 0.6923], ["O", 0.6148, 0.4609, 0.4762], ["O", 0.2624, 0.4232, 0.8119], ["O", 0.7066, 0.9824, 0.4175], ["O", 0.6901, 0.8216, 0.2141], ["Ti", 0.6, 0.85, 0.6947], ["Ti", 0.4235, 0.6052, 0.7965], ["O", 0.4927, 0.6743, 0.4443], ["O", 0.7537, 0.2974, 0.7404], ["O", 0.485, 0.4791, 0.7662], ["Ti", 0.2724, 0.8749, 0.3854], ["O", 0.7957, 0.4686, 0.2981], ["O", 0.8964, 0.6293, 0.489], ["Ti", 0.5566, 0.5224, 0.5313], ["Ti", 0.1745, 0.4957, 0.3839], ["O", 0.1962, 0.3134, 0.5886], ["Ti", 0.7877, 0.7961, 0.2867], ["O", 0.3828, 0.9568, 0.7922], ["Ti", 0.6331, 0.5936, 0.7255], ["O", 0.1356, 0.4414, 0.7215], ["Ti", 0.2453, 0.9653, 0.8352], ["O", 0.7961, 0.1801, 0.5919], ["O", 0.4681, 0.1136, 0.4967], ["O", 0.6667, 0.6155, 0.2762], ["O", 0.1115, 0.1017, 0.3153], ["O", 0.484, 0.9856, 0.399], ["O", 0.0702, 0.1186, 0.7438], ["O", 0.5953, 0.8803, 0.6202], ["O", 0.2878, 0.8187, 0.5555], ["O", 0.471, 0.3011, 0.2796], ["Ti", 0.1376, 0.3599, 0.662], ["O", 0.0649, 0.8362, 0.8124], ["Ti", 0.6926, 0.7783, 0.6018], ["O", 0.9779, 0.1909, 0.6589], ["Ti", 0.4447, 0.4898, 0.4145], ["Ti", 0.1884, 0.6326, 0.7203], ["Y", 0.9077, 0.1674, 0.4467], ["O", 0.7776, 0.775, 0.4469], ["O", 0.9873, 0.3179, 0.5243], ["O", 0.3303, 0.9618, 0.64], ["Ti", 0.805, 0.4593, 0.7151], ["O", 0.2637, 0.574, 0.5492], ["Ti", 0.6487, 0.0239, 0.3512], ["O", 0.5822, 0.5151, 0.3733], ["Ti", 0.4536, 0.1476, 0.3163], ["Ti", 0.905, 0.3709, 0.5751], ["O", 0.5367, 0.0395, 0.3021], ["Ti", 0.0865, 0.9332, 0.2998], ["Ti", 0.1941, 0.3923, 0.5142], ["O", 0.8883, 0.8249, 0.3428], ["O", 0.3289, 0.4897, 0.3634], ["O", 0.2938, 0.3298, 0.6775], ["O", 0.2641, 0.6987, 0.3935], ["Ti", 0.7694, 0.4424, 0.4721], ["Y", 0.7515, 0.1678, 0.6759], ["O", 0.494, 0.3965, 0.5891], ["O", 0.0168, 0.5735, 0.5538], ["O", 0.0213, 0.4618, 0.3474], ["Ti", 0.1698, 0.1761, 0.3807], ["O", 0.7487, 0.25, 0.4597], ["O", 0.3735, 0.1393, 0.7227], ["O", 0.5384, 0.9203, 0.501], ["Y", 0.2908, 0.259, 0.7634], ["O", 0.7901, 0.6096, 0.7566], ["O", 0.3848, 0.4431, 0.5026], ["O", 0.9947, 0.5793, 0.7341], ["Ti", 0.1721, 0.9406, 0.6052], ["Ti", 0.3067, 0.2536, 0.6148], ["H", 0.6218, 0.7256, 0.2052], ["H", 0.7632, 0.8511, 0.1882], ["H", 0.2771, 0.0064, 0.2296], ["H", 0.6425, 0.9045, 0.2751], ["H", 0.3822, 0.8683, 0.7963], ["H", 0.1717, 0.4166, 0.8102], ["H", 0.3511, 0.998, 0.9201], ["H", 0.462, 0.6332, 0.8922]]}, "definitions": "The barrier for holes is the channel's valence edge less the insulator's, and that for electrons is the insulator's conduction edge less the channel's. By our own rule, the glass's valence edge passes over one filled level for every 20 anions, which in oxides usually puts it 0.2 to 0.7 eV under the highest, and with nitrogen can put it further. Its conduction edge passes over up to as many empty levels that are spread over fewer than ten atoms.", "run_times": ["r²SCAN and HSE06 on the channel in our DFT code, 2 runs (3 to 12 atoms): 8 to 30 s each on 16 vCPUs (AMD EPYC, Intel Xeon).", "melt, quench and vibrations of the glass with PET-MAD, 6 runs (116 atoms): 1,840 to 1,941 s each on 4 vCPUs (AMD EPYC).", "r²SCAN relaxation of the glass in our DFT code, 6 runs (116 atoms): 172 to 366 s each on 16 vCPUs (AMD EPYC).", "levels of the glass in our DFT code, once with HSE06 and twice with dielectric-dependent PBE0, 6 runs (116 atoms): 298 to 775 s each on 16 vCPUs (AMD EPYC, Intel Xeon).", "melt and quench of the film with PET-MAD, 16 runs (128 atoms): 1,854 to 2,181 s each on 4 vCPUs (AMD EPYC).", "relaxation of the sheet on the film with PET-MAD and D3, 16 runs (164 atoms): 467 to 1,077 s each on 4 vCPUs (AMD EPYC).", "r²SCAN+rVV10 relaxation of the stack in our DFT code, 16 runs (164 atoms): 61 to 167 s each on 16 vCPUs (AMD EPYC, Intel Xeon)."]}